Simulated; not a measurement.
{"formula": "C16H24Mn2N2O10", "space_group": "P-1", "property": "phonon spectrum", "method": {"name": "harmonic phonons by finite displacements in r²SCAN+rVV10", "program": "The DFT code for the forces and phonopy 4.13 for the interpolation, with our own scripts for the force constants and sums", "known_error": "In our tests of r²SCAN on magnetic insulators, mostly with a U, the highest optical frequency at Γ, without any longitudinal shift, was typically 1% from the measured one and at worst 35% (17 crystals), and the entropy, which lacks the spins' part, up to 22% too low (4)."}, "notes": ["The force constants are from frozen waves at 8 distinct wavevectors, on a superlattice that is at least 12 Å across.", "The LO–TO splitting is from Born charges and ε∞ found by perturbation theory with PBEsol+U, on the crystal as relaxed in PBEsol+U, with a U of 3.9 eV on Mn, so the longitudinal modes and the highest frequency are less sure than the rest.", "The sums over the modes are given whether or not the crystal survives to each temperature, and leave out anharmonicity, thermal expansion and the spins' part.", "An instability between the calculated wavevectors could be missed, as could a weak one to a uniform strain.", "The Debye temperature is that of a Debye spectrum with the same mean frequency, and can lie far from the usual one, which rests on the sound waves.", "The dispersion's lines are in the reciprocal axes of the conventional cell, and run from Γ up to the wave that doubles the primitive cell. A point with * is interpolated, which is least sure for the lowest branches, and can make a real mode imaginary. At ζ = 0 the longitudinal modes have their shift for that direction. Only the lowest and the highest modes are listed, and … stands for the rest.", "Wavevectors q are in the reciprocal axes of the conventional cell.", "The remaining notes are on the crystal's structure and ground state.", "Without a U, the gap in r²SCAN+rVV10 of a compound with moments on an open d shell can be several times too narrow.", "r²SCAN+rVV10 can choose the wrong magnetic order, or give one to a crystal that really has none."], "caution": "Some of these results are doubtful; see the notes after them.", "structure": {"cell": {"a": 6.412, "b": 7.955, "c": 10.248, "alpha": 100.66, "beta": 102.93, "gamma": 105.63}, "sites": [["N", "2i", 0.0508, 0.2819, 0.0418], ["H", "2i", 0.0184, 0.5108, 0.8386], ["H", "2i", 0.06, 0.4021, 0.3783], ["H", "2i", 0.051, 0.9889, 0.7633], ["H", "2i", 0.2553, 0.205, 0.83], ["H", "2i", 0.2442, 0.6479, 0.9893], ["H", "2i", 0.2454, 0.4579, 0.6912], ["H", "2i", 0.1829, 0.7308, 0.8404], ["H", "2i", 0.3431, 0.491, 0.1672], ["H", "2i", 0.2493, 0.0463, 0.9296], ["H", "2i", 0.2837, 0.2914, 0.225], ["H", "2i", 0.3958, 0.5508, 0.584], ["H", "2i", 0.3921, 0.2962, 0.0808], ["Mn", "2i", 0.3982, 0.9693, 0.3541], ["C", "2i", 0.0218, 0.8393, 0.0813], ["C", "2i", 0.039, 0.4165, 0.4821], ["C", "2i", 0.1091, 0.6483, 0.9035], ["C", "2i", 0.1431, 0.0961, 0.8579], ["C", "2i", 0.1479, 0.7505, 0.5205], ["C", "2i", 0.2598, 0.4342, 0.5859], ["C", "2i", 0.281, 0.3434, 0.1331], ["C", "2i", 0.3357, 0.2707, 0.5562], ["O", "2i", 0.1448, 0.7891, 0.4063], ["O", "2i", 0.2299, 0.896, 0.1452], ["O", "2i", 0.2876, 0.1842, 0.4309], ["O", "2i", 0.2976, 0.8351, 0.6342], ["O", "2i", 0.4496, 0.2341, 0.6578]], "relaxed_in": "r²SCAN+rVV10", "starting_structure": "a measured one from the Crystallography Open Database"}, "values": {"has_imaginary_modes": null, "highest_frequency_cm-1": 3169, "optical_frequencies_at_gamma_cm-1": [37, 49, 59, 66, 70, 77, 81, 86, 89, 91, 94, 105, 114, 118, 124, 132, 137, 138, 141, 154, 159, 176, 183, 184, 190, 195, 201, 209, 220, 221, 226, 227, 228, 246, 250, 252, 260, 294, 294, 303, 310, 318, 332, 351, 374, 379, 415, 417, 441, 442, 484, 486, 490, 493, 563, 576, 598, 601, 620, 620, 624, 654, 670, 683, 727, 730, 761, 762, 785, 804, 883, 890, 947, 960, 977, 977, 995, 1022, 1033, 1035, 1041, 1044, 1047, 1073, 1078, 1078, 1124, 1124, 1129, 1167, 1168, 1175, 1209, 1213, 1213, 1219, 1274, 1275, 1290, 1298, 1317, 1345, 1353, 1382, 1384, 1400, 1418, 1426, 1427, 1428, 1435, 1439, 1445, 1446, 1449, 1449, 1453, 1461, 1464, 1476, 1481, 1488, 1488, 1493, 1494, 1508, 1509, 1539, 1542, 1547, 1566, 1581, 1605, 1622, 1650, 3006, 3006, 3015, 3015, 3030, 3031, 3039, 3040, 3077, 3078, 3078, 3081, 3081, 3090, 3098, 3098, 3110, 3113, 3130, 3130, 3151, 3151, 3168, 3169], "frequencies_at_zone_boundary_cm-1": {"q = (0, 0, 1/2)": [21, 30, 38, 47, 52, 52, 69, 69, 78, 84, 91, 93, 95, 95, 105, 108, 111, 117, 130, 139, 142, 145, 146, 154, 180, 181, 185, 190, 198, 201, 211, 220, 222, 224, 227, 230, 246, 249, 259, 260, 292, 296, 303, 310, 318, 332, 351, 378, 379, 415, 417, 440, 444, 485, 486, 490, 493, 563, 576, 598, 601, 619, 624, 625, 655, 670, 683, 728, 731, 761, 762, 785, 805, 883, 890, 947, 960, 977, 977, 996, 1022, 1033, 1035, 1042, 1044, 1047, 1073, 1077, 1078, 1124, 1124, 1129, 1168, 1168, 1176, 1209, 1213, 1215, 1220, 1275, 1275, 1290, 1298, 1317, 1345, 1353, 1382, 1384, 1400, 1418, 1425, 1428, 1430, 1435, 1441, 1444, 1444, 1450, 1454, 1454, 1463, 1463, 1476, 1481, 1487, 1488, 1493, 1493, 1508, 1509, 1538, 1544, 1548, 1566, 1581, 1619, 1642, 1665, 3006, 3006, 3015, 3015, 3031, 3031, 3040, 3040, 3077, 3078, 3078, 3081, 3081, 3090, 3098, 3098, 3110, 3113, 3130, 3130, 3151, 3151, 3168, 3169], "q = (0, 1/2, 1/2)": [26, 40, 44, 44, 54, 68, 72, 81, 81, 88, 89, 95, 100, 101, 109, 112, 112, 124, 132, 134, 140, 141, 158, 171, 172, 175, 184, 191, 192, 202, 204, 210, 216, 219, 226, 234, 236, 246, 250, 258, 262, 291, 293, 302, 352, 363, 373, 377, 381, 409, 413, 441, 443, 460, 485, 486, 512, 566, 579, 598, 602, 619, 620, 625, 658, 665, 685, 724, 732, 761, 762, 786, 805, 886, 890, 947, 960, 977, 977, 995, 1022, 1034, 1035, 1041, 1045, 1047, 1073, 1077, 1078, 1124, 1124, 1129, 1167, 1168, 1176, 1210, 1211, 1215, 1219, 1273, 1277, 1290, 1297, 1317, 1345, 1354, 1382, 1383, 1400, 1421, 1424, 1427, 1433, 1440, 1442, 1446, 1447, 1447, 1451, 1453, 1464, 1464, 1473, 1481, 1486, 1488, 1494, 1497, 1508, 1509, 1536, 1542, 1543, 1568, 1580, 1614, 1628, 1648, 3006, 3006, 3015, 3015, 3030, 3031, 3040, 3040, 3077, 3078, 3078, 3081, 3081, 3090, 3098, 3098, 3110, 3113, 3130, 3130, 3151, 3151, 3168, 3169], "q = (0, 1/2, 0)": [33, 37, 50, 57, 64, 72, 73, 78, 82, 88, 88, 94, 97, 102, 105, 109, 115, 122, 126, 130, 141, 145, 157, 166, 173, 177, 184, 184, 195, 200, 206, 212, 216, 219, 225, 233, 241, 241, 249, 256, 264, 291, 292, 303, 353, 364, 376, 377, 379, 408, 413, 441, 442, 460, 485, 486, 512, 566, 579, 598, 602, 620, 620, 625, 658, 665, 685, 725, 733, 761, 761, 787, 805, 886, 890, 947, 960, 977, 977, 995, 1022, 1033, 1036, 1042, 1045, 1047, 1073, 1078, 1078, 1123, 1124, 1129, 1168, 1168, 1176, 1210, 1211, 1216, 1218, 1273, 1277, 1290, 1297, 1317, 1345, 1354, 1382, 1384, 1399, 1421, 1424, 1429, 1433, 1440, 1441, 1445, 1446, 1450, 1451, 1456, 1464, 1465, 1472, 1481, 1486, 1489, 1495, 1497, 1508, 1508, 1537, 1542, 1542, 1569, 1576, 1619, 1624, 1646, 3006, 3006, 3015, 3016, 3030, 3031, 3039, 3040, 3077, 3078, 3078, 3081, 3081, 3090, 3098, 3098, 3110, 3113, 3130, 3130, 3151, 3151, 3168, 3169], "q = (1/2, 1/2, 1/2)": [36, 52, 56, 59, 59, 64, 72, 76, 78, 83, 84, 89, 99, 104, 106, 115, 116, 125, 134, 136, 141, 146, 155, 157, 163, 175, 178, 180, 187, 189, 193, 199, 206, 220, 227, 236, 245, 251, 252, 262, 292, 298, 299, 304, 315, 364, 371, 376, 378, 405, 426, 441, 442, 486, 487, 488, 520, 566, 573, 597, 601, 619, 620, 622, 655, 665, 690, 721, 725, 761, 761, 786, 807, 887, 892, 948, 957, 975, 976, 997, 1020, 1033, 1034, 1040, 1044, 1047, 1073, 1078, 1078, 1121, 1122, 1130, 1170, 1171, 1175, 1208, 1212, 1212, 1217, 1273, 1277, 1289, 1302, 1319, 1345, 1354, 1382, 1382, 1404, 1420, 1424, 1426, 1430, 1441, 1442, 1447, 1448, 1450, 1451, 1452, 1461, 1465, 1472, 1481, 1488, 1492, 1494, 1498, 1506, 1508, 1536, 1542, 1543, 1573, 1581, 1610, 1622, 1637, 3006, 3007, 3015, 3016, 3030, 3031, 3040, 3040, 3077, 3078, 3079, 3081, 3081, 3090, 3097, 3098, 3110, 3113, 3130, 3131, 3151, 3151, 3168, 3169], "q = (1/2, 0, 0)": [40, 46, 51, 57, 65, 67, 73, 73, 87, 87, 88, 90, 95, 99, 112, 117, 117, 123, 127, 136, 141, 145, 155, 158, 169, 182, 184, 188, 196, 197, 203, 207, 217, 226, 227, 230, 232, 247, 250, 254, 258, 274, 293, 304, 336, 363, 376, 377, 382, 399, 432, 440, 443, 487, 488, 497, 514, 566, 575, 597, 601, 620, 620, 623, 649, 672, 685, 722, 725, 760, 761, 785, 806, 884, 892, 948, 959, 976, 976, 997, 1020, 1033, 1034, 1041, 1043, 1047, 1073, 1078, 1078, 1121, 1122, 1130, 1170, 1171, 1175, 1209, 1211, 1211, 1217, 1274, 1275, 1288, 1306, 1317, 1346, 1353, 1381, 1382, 1409, 1418, 1422, 1426, 1429, 1440, 1441, 1443, 1447, 1450, 1452, 1453, 1462, 1465, 1475, 1480, 1487, 1490, 1493, 1498, 1507, 1508, 1536, 1544, 1547, 1570, 1579, 1611, 1626, 1635, 3006, 3006, 3015, 3016, 3030, 3031, 3040, 3040, 3077, 3078, 3078, 3081, 3081, 3090, 3097, 3098, 3110, 3113, 3130, 3130, 3151, 3151, 3169, 3169], "q = (1/2, 1/2, 0)": [42, 52, 52, 59, 60, 64, 65, 72, 80, 82, 86, 88, 94, 102, 103, 114, 121, 126, 133, 139, 143, 152, 157, 158, 161, 175, 177, 180, 182, 190, 195, 198, 207, 220, 228, 235, 244, 250, 256, 259, 294, 297, 300, 304, 318, 364, 370, 376, 378, 405, 426, 440, 442, 485, 488, 488, 521, 566, 573, 597, 601, 619, 620, 622, 656, 665, 690, 722, 725, 760, 761, 786, 807, 887, 892, 948, 957, 975, 976, 997, 1020, 1033, 1034, 1041, 1044, 1047, 1073, 1078, 1078, 1121, 1122, 1130, 1170, 1171, 1175, 1209, 1210, 1212, 1217, 1273, 1277, 1289, 1302, 1318, 1345, 1353, 1382, 1382, 1404, 1420, 1424, 1427, 1428, 1439, 1440, 1446, 1448, 1451, 1451, 1454, 1462, 1465, 1471, 1481, 1488, 1491, 1494, 1498, 1506, 1507, 1539, 1541, 1541, 1575, 1582, 1599, 1624, 1639, 3006, 3007, 3015, 3016, 3030, 3031, 3040, 3040, 3077, 3078, 3078, 3081, 3081, 3090, 3098, 3098, 3110, 3113, 3130, 3130, 3151, 3151, 3168, 3169], "q = (1/2, 0, 1/2)": [42, 48, 51, 58, 65, 72, 74, 77, 83, 86, 86, 86, 93, 103, 106, 118, 118, 126, 127, 137, 143, 149, 152, 157, 167, 182, 185, 188, 196, 198, 204, 206, 219, 221, 226, 230, 237, 247, 250, 252, 256, 276, 294, 303, 336, 362, 374, 379, 381, 399, 433, 441, 441, 487, 487, 497, 514, 566, 576, 597, 601, 620, 621, 623, 649, 672, 685, 722, 725, 760, 761, 785, 806, 884, 892, 948, 959, 975, 976, 997, 1020, 1033, 1034, 1041, 1043, 1047, 1073, 1078, 1078, 1121, 1122, 1130, 1170, 1170, 1175, 1208, 1210, 1213, 1217, 1274, 1276, 1288, 1306, 1317, 1346, 1353, 1382, 1382, 1410, 1418, 1423, 1427, 1429, 1438, 1443, 1445, 1447, 1450, 1451, 1453, 1463, 1463, 1476, 1481, 1486, 1490, 1493, 1498, 1507, 1508, 1539, 1542, 1547, 1572, 1578, 1598, 1621, 1645, 3006, 3006, 3015, 3016, 3030, 3031, 3040, 3040, 3077, 3078, 3078, 3081, 3081, 3090, 3097, 3098, 3110, 3113, 3130, 3130, 3151, 3151, 3168, 3169]}, "dispersion_cm-1": {"(ζ, 0, 0)": {"ζ = 0": [0, 0, 0, 37, 50, 59, 66, 70, 77, 81, 86, 89, 91, 94, 105, 114, 118, "…", 3130, 3151, 3151, 3169, 3169], "ζ = 1/4*": [31, 41, 45, 52, 58, 64, 68, 76, 78, 80, 85, 89, 94, 100, 106, "…", 3130, 3151, 3151, 3169, 3169], "ζ = 1/2": [40, 46, 51, 57, 65, 67, 73, 73, 87, 87, 89, 90, 95, 99, 112, "…", 3130, 3151, 3151, 3169, 3169]}, "(0, ζ, 0)": {"ζ = 0": [0, 0, 0, 37, 50, 59, 67, 70, 77, 81, 86, 89, 91, 94, 106, 114, 118, "…", 3130, 3130, 3151, 3151, 3168, 3169], "ζ = 1/4*": [25, 34, 41, 53, 54, 61, 69, 72, 78, 83, 90, 91, 95, 101, 106, "…", 3130, 3130, 3151, 3151, 3168, 3169], "ζ = 1/2": [33, 37, 50, 57, 65, 72, 73, 78, 82, 87, 88, 94, 97, 102, 105, "…", 3130, 3151, 3151, 3168, 3169]}, "(0, 0, ζ)": {"ζ = 0": [0, 0, 0, 37, 49, 59, 67, 70, 77, 81, 87, 89, 91, 94, 105, 114, 118, "…", 3130, 3151, 3151, 3168, 3169], "ζ = 1/4*": [14, 20, 36, 39, 50, 55, 63, 72, 78, 82, 86, 91, 91, 97, 104, "…", 3130, 3151, 3151, 3168, 3169], "ζ = 1/2": [21, 30, 38, 47, 52, 52, 69, 69, 78, 84, 91, 93, 95, 95, 105, 108, "…", 3130, 3130, 3151, 3151, 3168, 3169]}}, "density_of_states": {"bin_width_cm-1": 200, "percent_of_modes": [18, 12, 7, 7, 5, 9, 8, 17, 2, 0, 0, 0, 0, 0, 0, 15]}, "mean_frequency_cm-1": 1121, "mean_frequency_by_element_cm-1": {"N": 791, "H": 1660, "Mn": 200, "C": 863, "O": 491}, "debye_temperature_of_the_mean_frequency_K": 2151, "widest_gap_cm-1": 1337, "branch_groups": [{"branches": 49, "range_cm-1": [0, 383], "kinetic_energy_percent": {"O": 33, "C": 29, "H": 21, "Mn": 12}}, {"branches": 2, "range_cm-1": [395, 433], "kinetic_energy_percent": {"O": 52, "C": 32, "H": 11}}, {"branches": 2, "range_cm-1": [440, 444], "kinetic_energy_percent": {"C": 49, "H": 34, "O": 12}}, {"branches": 4, "range_cm-1": [460, 521], "kinetic_energy_percent": {"O": 44, "C": 28, "H": 20}}, {"branches": 1, "range_cm-1": [563, 566], "kinetic_energy_percent": {"C": 43, "O": 35, "H": 21}}, {"branches": 1, "range_cm-1": [573, 582], "kinetic_energy_percent": {"O": 45, "C": 40, "H": 14}}, {"branches": 2, "range_cm-1": [597, 603], "kinetic_energy_percent": {"C": 52, "H": 31}}, {"branches": 3, "range_cm-1": [619, 628], "kinetic_energy_percent": {"C": 44, "O": 39, "H": 14}}, {"branches": 1, "range_cm-1": [649, 658], "kinetic_energy_percent": {"C": 42, "O": 32, "H": 25}}, {"branches": 1, "range_cm-1": [665, 672], "kinetic_energy_percent": {"O": 48, "C": 44}}, {"branches": 1, "range_cm-1": [683, 690], "kinetic_energy_percent": {"C": 49, "O": 41, "H": 10}}, {"branches": 2, "range_cm-1": [721, 733], "kinetic_energy_percent": {"C": 47, "O": 45}}, {"branches": 2, "range_cm-1": [760, 763], "kinetic_energy_percent": {"C": 66, "H": 19, "O": 15}}, {"branches": 1, "range_cm-1": [785, 787], "kinetic_energy_percent": {"C": 65, "O": 33}}, {"branches": 1, "range_cm-1": [804, 807], "kinetic_energy_percent": {"C": 72, "O": 14, "H": 14}}, {"branches": 2, "range_cm-1": [883, 892], "kinetic_energy_percent": {"C": 47, "O": 34, "H": 20}}, {"branches": 1, "range_cm-1": [947, 948], "kinetic_energy_percent": {"O": 45, "C": 43, "H": 12}}, {"branches": 1, "range_cm-1": [957, 960], "kinetic_energy_percent": {"O": 45, "C": 44, "H": 11}}, {"branches": 2, "range_cm-1": [975, 977], "kinetic_energy_percent": {"C": 39, "H": 36, "O": 16}}, {"branches": 1, "range_cm-1": [995, 997], "kinetic_energy_percent": {"C": 58, "H": 25, "O": 17}}, {"branches": 1, "range_cm-1": [1020, 1022], "kinetic_energy_percent": {"C": 54, "H": 32, "O": 14}}, {"branches": 5, "range_cm-1": [1033, 1047], "kinetic_energy_percent": {"H": 49, "C": 44}}, {"branches": 3, "range_cm-1": [1073, 1079], "kinetic_energy_percent": {"H": 54, "C": 39}}, {"branches": 3, "range_cm-1": [1121, 1130], "kinetic_energy_percent": {"H": 64, "C": 34}}, {"branches": 3, "range_cm-1": [1167, 1176], "kinetic_energy_percent": {"H": 75, "C": 18}}, {"branches": 4, "range_cm-1": [1208, 1220], "kinetic_energy_percent": {"H": 59, "C": 33}}, {"branches": 2, "range_cm-1": [1273, 1277], "kinetic_energy_percent": {"N": 49, "C": 26, "H": 19}}, {"branches": 1, "range_cm-1": [1288, 1290], "kinetic_energy_percent": {"H": 71, "C": 24}}, {"branches": 1, "range_cm-1": [1297, 1306], "kinetic_energy_percent": {"H": 65, "C": 28}}, {"branches": 1, "range_cm-1": [1317, 1319], "kinetic_energy_percent": {"H": 62, "C": 33}}, {"branches": 1, "range_cm-1": [1345, 1346], "kinetic_energy_percent": {"H": 63, "C": 32}}, {"branches": 1, "range_cm-1": [1353, 1354], "kinetic_energy_percent": {"H": 66, "C": 28}}, {"branches": 2, "range_cm-1": [1381, 1384], "kinetic_energy_percent": {"H": 78, "C": 19}}, {"branches": 1, "range_cm-1": [1399, 1410], "kinetic_energy_percent": {"C": 52, "O": 27, "H": 21}}, {"branches": 19, "range_cm-1": [1417, 1499], "kinetic_energy_percent": {"H": 72, "C": 20}}, {"branches": 2, "range_cm-1": [1506, 1509], "kinetic_energy_percent": {"H": 94}}, {"branches": 3, "range_cm-1": [1536, 1550], "kinetic_energy_percent": {"C": 42, "H": 35, "O": 15}}, {"branches": 2, "range_cm-1": [1566, 1582], "kinetic_energy_percent": {"C": 68, "O": 25}}, {"branches": 3, "range_cm-1": [1598, 1669], "kinetic_energy_percent": {"C": 56, "O": 16, "H": 15, "N": 12}}, {"branches": 2, "range_cm-1": [3006, 3007], "kinetic_energy_percent": {"H": 97}}, {"branches": 2, "range_cm-1": [3015, 3016], "kinetic_energy_percent": {"H": 97}}, {"branches": 2, "range_cm-1": [3030, 3031], "kinetic_energy_percent": {"H": 97}}, {"branches": 2, "range_cm-1": [3039, 3041], "kinetic_energy_percent": {"H": 94}}, {"branches": 5, "range_cm-1": [3077, 3081], "kinetic_energy_percent": {"H": 91}}, {"branches": 1, "range_cm-1": [3090, 3090], "kinetic_energy_percent": {"H": 92}}, {"branches": 2, "range_cm-1": [3097, 3098], "kinetic_energy_percent": {"H": 91}}, {"branches": 2, "range_cm-1": [3110, 3113], "kinetic_energy_percent": {"H": 92}}, {"branches": 2, "range_cm-1": [3130, 3131], "kinetic_energy_percent": {"H": 91}}, {"branches": 2, "range_cm-1": [3151, 3151], "kinetic_energy_percent": {"H": 91}}, {"branches": 2, "range_cm-1": [3168, 3169], "kinetic_energy_percent": {"H": 91}}], "zero_point_energy_meV_per_atom": 208.5, "vibrational_free_energy_meV_per_atom": {"50 K": 208, "100 K": 207, "200 K": 201, "298 K": 191, "600 K": 141, "1000 K": 38}, "vibrational_entropy_J_per_K_mol_atoms": {"50 K": 1.3, "100 K": 3.7, "200 K": 7.9, "298 K": 11.4, "600 K": 20.2, "1000 K": 29.1}, "isochoric_heat_capacity_J_per_K_mol_atoms": {"50 K": 2.3, "100 K": 4.7, "200 K": 7.6, "298 K": 9.8, "600 K": 15.4, "1000 K": 19.4}, "isochoric_specific_heat_at_298_K_J_per_g_K": 1.03, "mean_on_site_force_constant_N_per_m": {"N": 772, "H": 228, "Mn": 167, "C": 839, "O": 413}, "rms_displacement_along_one_axis_at_298_K_Å": null, "rms_displacement_along_one_axis_at_0_K_Å": null, "rms_displacement_by_axis_at_298_K_Å": null}, "ground_state": {"method": "r²SCAN+rVV10", "program": "dft", "energy_above_hull_meV_per_atom": 122, "magnetic_order": "antiferromagnetic"}, "notes_on_the_results": {"notes": ["The mode of 21 cm⁻¹ at q = (0, 0, 1/2) is within the calculation's noise of zero, and so might be imaginary.", "The optical frequencies at Γ are without the shift of the longitudinal modes, which takes none above the highest.", "The zone's boundary is listed only where a wave doubles the cell. The softest mode there has 37% of its kinetic energy on O, 32% on C and 25% on Mn, and moves the atoms mostly along b. H moves furthest.", "A mode at Γ or on the zone's boundary is too soft, beside the calculation's noise, to be sure of its frequency or that it's real, so the displacements are unsettled and may be far off, and the sums at 50 to 200 K are less sure than the rest.", "The forces are those of its calculated antiferromagnetic order at 0 K."]}, "run_times": {"this_property": ["r²SCAN+rVV10 single point, 730 runs (spin-polarised): from 26 s (54 atoms, 48 k-points) to 3.4 min (108 atoms, 24 k-points) on 16 vCPUs, summing to 18 h.", "PBEsol+U single point (54 atoms, 24 k-points, spin-polarised): 28 s on 16 vCPUs (Intel Xeon).", "PBEsol+U relaxation, 2 runs (54 atoms, spin-polarised): 77 s (24 k-points, 14 steps) and 1.9 min (96 k-points, 2 steps) on 16 vCPUs (Intel Xeon).", "PBEsol+U single point with band energies, 2 runs (54 atoms, 96 k-points, spin-polarised): 2.2 min (bands at 36 k-points) and 3.6 min (bands at 86 k-points) on 16 vCPUs (Intel Xeon).", "PBEsol+U DFPT permittivity and Born charges with their ground state (54 atoms, 24 k-points, further k-points of its own for the field's response, spin-polarised): 2.1 min on 16 vCPUs (Intel Xeon).", "phonopy, phonon spectrum and thermal properties from given force constants (54 atoms): 75 s on 4 vCPUs (Intel Xeon).", "phonopy, phonon density of states from given force constants (54 atoms): 7 s on 4 vCPUs (Intel Xeon).", "phonopy, phonon dispersion from given force constants (54 atoms): 4 s on 4 vCPUs (Intel Xeon).", "Together these used 291 vCPU-hours."]}}